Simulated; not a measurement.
{"formula": "Zn3Se2S", "space_group": "Cc", "property": "point defect", "of": {"defect": "Se on Zn's site", "site": ["Zn", "4a", 0.0034, 0.2432, 0.513]}, "method": {"name": "r²SCAN supercell at one k-point, searched from several starting structures in PBEsol, corrected for its size, and set against HSE06's band edges", "program": "VASP 6.6.1, with our DFT code for the band edges and the permittivity, and pydefect 0.10.1 for the correction"}, "notes": ["Charges from +4 to −2 were calculated, in a supercell of 48 atoms whose images lie 10.4 Å apart. There, at one mean-value k-point, away from Γ, VASP relaxed 31 defect structures with PBEsol, and then, with r²SCAN, the best at each charge that the defect held. A relaxation stops, often at its first step in the second functional, once it is predicted to gain under 4 meV more in the first or 8 meV in the second, and that gain is counted. One that runs out of steps may have up to 50 meV left. The size correction (after Kumagai and Oba) uses a static permittivity of 9.2. Of three sites it is on the one that is lowest at a charge of +4, by 0.01 and 0.26 eV in PBEsol. Its other charges were started only there, and on another site its levels may differ.", "The remaining notes are on the crystal's structure and ground state.", "The gap in r²SCAN is typically 20 to 30% too narrow, by our tests."], "caution": "Some of these results are doubtful; see the notes after them.", "values": {"host_band_gap_eV": 2.67, "stable_charges": [2, 1, 0, -2], "further_charges_may_be_stable": true, "transition_levels": [{"charges": "+2/+1", "above_valence_band_eV": 0.2, "below_conduction_band_eV": 2.47}, {"charges": "+1/0", "above_valence_band_eV": 0.77, "below_conduction_band_eV": 1.9}, {"charges": "0/-2", "above_valence_band_eV": 1.95, "below_conduction_band_eV": 0.73}], "formation_energy_with_fermi_level_at_valence_band_top_eV": {"+2": 1.09, "+1": 1.29, "0": 2.06, "-1": 4.02, "-2": 5.95}, "formation_energy_with_fermi_level_in_mid_gap_eV": 2.06, "growth_for_these_energies": {"favours_the_defect": "most", "chemical_potentials_from_elements_at_0_K_eV": {"Se": 0.0, "Zn": -1.7}, "in_equilibrium_with": ["the phases into which the crystal would decompose, in its place", "elemental Se", "solid ZnSe from the Materials Project"]}, "opposite_growth": {"chemical_potentials_from_elements_at_0_K_eV": {"Se": -1.7, "Zn": 0.0}, "in_equilibrium_with": ["the phases into which the crystal would decompose, in its place", "elemental Zn", "solid ZnSe from the Materials Project"], "adds_to_formation_energy_eV": 3.4}, "unpaired_electrons": {"+2": 0, "+1": 1, "0": 0, "-2": 0}, "capture_of_a_carrier": {"charge_before": 1, "captures": "electron", "zero_phonon_line_eV": 1.9, "relaxation_energy_eV": 0.48, "mean_phonon_energy_meV": 22, "huang_rhys_factor": null, "classical_barrier_to_nonradiative_capture_eV": 1.04, "emission_peak_if_radiative_eV": 1.42, "emission_width_at_300_K_eV": 0.38}}, "structure": {"cell": {"a": 6.825, "b": 11.823, "c": 6.822, "beta": 109.44}, "sites": [["Zn", "4a", 0, 0.0775, 0], ["Zn", "4a", 0.0034, 0.2432, 0.513], ["Zn", "4a", 0.0186, 0.4165, 0.0135], ["Se", "4a", 0.3817, 0.084, 0.1335], ["Se", "4a", 0.3826, 0.2521, 0.6334], ["S", "4a", 0.3823, 0.4187, 0.1342]], "relaxed_in": "r²SCAN", "starting_structure": "a calculated one from the Alexandria database"}, "ground_state": {"method": "r²SCAN", "program": "our DFT code", "energy_above_hull_meV_per_atom": 5, "magnetic_order": "none"}, "notes_on_the_results": {"notes": ["Aligned by the mean electrostatic potential, HSE06's valence-band top lies 0.36 eV below r²SCAN's, and its conduction-band bottom 0.21 eV above r²SCAN's, whose gap is 2.10 eV with the supercell's settings. Unless it is said below, a deep level stays put while those edges move, so its depth changes by that edge's shift.", "The level (0/−2) takes more than one electron at once, but there the charge −1 lies 0.02 eV higher, so near that a negative U isn't shown.", "At a charge of +2, it has 3 Se at 2.52 to 2.57 Å and 1 S at 2.57 Å, where Zn had 1 S at 2.34 Å and 3 Se at 2.44 Å. At a charge of +1, with one unpaired electron and 83% of the atoms' spin on two Se, it has 1 S at 2.51 Å and 3 Se at 2.53 to 3.02 Å, where Zn had 1 S at 2.34 Å and 3 Se at 2.44 Å, and lies 0.6 Å off the site. At a charge of 0, it has 3 Se at 2.55 Å, where Zn had 1 S at 2.34 Å and 3 Se at 2.44 Å (of which 1 S is now 3.28 Å away), and lies 0.9 Å off the site. At a charge of −2, it has 1 S at 2.32 Å, 2 Zn at 2.45 to 2.59 Å and 1 Se at 2.86 Å, where Zn had 1 S at 2.34 Å and 3 Se at 2.44 Å (of which 2 Se are now 3.44 Å away), and lies 1.5 Å off the site, and one S atom has moved 1.1 Å away from the defect's site.", "These energies put the crystal 5 meV per atom above its competing phases of other formulas, which is within the functional's error, so it is taken as level with them, which narrows the chemical potentials' range or fixes them.", "At a charge of +1 the defect can capture an electron from the conduction-band bottom, which frees 1.90 eV. The atoms then move, by 11.0 amu^½ Å in mass-weighted distance, and give 0.48 eV to phonons, so the emission peaks at 1.42 eV. Of that relaxation, 0.11 eV is the correction for the cell's size, mostly for the ions' polarisation beyond it. The motion and its forces are only those within the cell. By the forces that set off that motion, the phonons' mean energy is 22 meV, and so the Huang–Rhys factor is 22. That makes the band 0.24 eV wide at half its height in the cold, and 0.38 eV at 300 K. The two states' parabolas cross 1.0 eV up, which is the classical barrier to capture without light. Any error in HSE06's gap passes into these energies. Stiff modes rule the phonons' mean energy, and far softer ones the atoms' motion, so that Huang–Rhys factor can't be trusted. In our tests in GaN, this method's emission peaks were 0.15 to 0.9 eV too low.", "That near the valence-band top, and at so high a charge, (+2/+1) may not lie in the gap at all, given the error of the correction for the cell's size.", "The level (+2/+1) lies inside r²SCAN's own valence band, and would leave the gap if it moved with that edge to HSE06's. Only the nearest neighbours are listed, so longer bonds may be left out. HSE06 often makes so wide a gap too narrow, by a few tenths of an eV or, in the widest, by over 2 eV, so levels may lie further from one edge or both than is given, and one just inside the true gap may be missed. The edges' error also passes into the formation energies of charged states, and of those with a shallow or localised carrier."], "on_the_method": {"known_error": "This sort of defect wasn't checked systematically, but donors' levels deeper than 0.1 eV were 0.4 eV from measured ones on average, and anion vacancies' 0.6 eV; formation energies were 0.5 eV off for Schottky and Frenkel pairs, nearly all in halides, and a like calculation of neutral oxygen vacancies was 0.8 eV off."}}, "run_times": {"this_property": ["Our DFT code, r²SCAN single point (12 atoms, 36 k-points): 8 s on 4 vCPUs (AMD EPYC 9R45).", "Our DFT code, HSE06 single point with band energies (12 atoms, 36 k-points, bands at 1 k-point): 87 s on 16 vCPUs (AMD EPYC).", "Our DFT code, r²SCAN single point with band energies (12 atoms, 80 k-points, bands at 4 k-points): 19 s on 4 vCPUs (Intel Xeon).", "Our DFT code, r²SCAN DFPT Γ-point phonons, permittivity and Born charges with their ground state (12 atoms, 4×4×4 k-mesh, 6×6×6 k-mesh for the density and further k-points of its own for the field's response): 2.6 min on 16 vCPUs (AMD EPYC).", "pydefect, finite-size charge corrections, 30 runs: 2 to 4 s each on 4 vCPUs (AMD EPYC), summing to 79 s.", "Its runs, timed or not, include those on the perfect crystal, and any on an element, but not those behind its hull of competing phases."]}}